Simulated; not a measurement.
{"fragment": "O2", "formula": "O2", "face": "ε-TaN(10-11)", "about": "Part of a network of reactions for the thermal atomic layer deposition of TaN on itself. The slab was cut from the crystal at rev-vdW-DF2's lattice (a = 5.210, c = 2.913 Å), and is 9.2 Å thick, with its lowest 58% of atoms held and N outermost. In rev-vdW-DF2 it had the lowest surface energy of 12 endings with the film's own formula, of 4 low-index faces that aren't polar, each in its smallest cell. In rev-vdW-DF2's tests of this slab with Cl, CO and an adatom, a finer k-mesh than the energies' moved an energy of adsorption by up to 0.02 eV (0.7%), a wider cell (where the site was the same) by 0.006 eV (0.3%), and more held layers by 0.03 eV (1.1%), where the percentages are of those energies' mean size. Vibrations are taken on a rigid slab, so by the reduced mass the stretch of a bond to one of its N, other than H's, can be a quarter or more too low. The film is taken to be this form of the crystal, though it may grow in another, or be amorphous.", "method": "Plane-wave PAW DFT. rev-vdW-DF2 made the structures and vibrations, from starts that learned potentials proposed, and r²SCAN+rVV10, optB88-vdW and RPBE are single points on those structures. optB88-vdW is close kin to rev-vdW-DF2, so their agreement shows little, and RPBE has no dispersion, so it binds large fragments too weakly. A star marks what is adsorbed. Each fragment is alone in its cell on a clean face, where a film that grows is crowded and rough. Energies are electronic, with no zero-point energy unless they say so. The slab is Ta48N48, with its lowest 56 atoms held, in a cell of 1.12 nm² by 25 Å, with a dipole correction. Its k-mesh is 2×2 shifted for structures and 3×3 shifted for energies, which are extrapolated from a Gaussian smearing of 0.2 eV. Each energy had a search for lower electronic states. rev-vdW-DF2's also tested for a magnet, and the other methods have spin only where it found one. Free molecules and solids were relaxed in rev-vdW-DF2 too, in cells and meshes of their own, and each method has one cutoff for them and the slab. Atoms count as bonded within 1.22 times the sum of their covalent radii plus 0.1 Å, and hollows of different stacking aren't told apart. Wavenumbers are with the slab held still, so by the reduced mass the stretch of a bond to one of its atoms is too low, by up to about half where that atom is much the lighter.", "search": "The learned potential PET-MAD relaxed 40 starts, which were made by bringing the free molecule down onto the face, and as that could put its centre on the slab, 24 more that were docked. It then tried 16 changes to the lowest. Another learned potential relaxed 48 more starts. DFT relaxed 4 of the proposed structures.", "known_errors": ["Against 9 binding energies of H, O and small molecules on Ru, Rh and Ir, derived from measurements, the mean absolute error was 0.33 eV (29% of the mean size) in rev-vdW-DF2, 0.49 (43%) in r²SCAN+rVV10, 0.33 (29%) in optB88-vdW and 0.29 (25%) in RPBE. In rev-vdW-DF2, all of them were too strong. RPBE's error is mostly that of NH₃ and two alkanes, which it binds too weakly or not at all. In rev-vdW-DF2, 7 differences between them of over 0.2 eV (0.61 on average) were 25% off, and 100% had the right sign. So rev-vdW-DF2 missed our pass mark (0.2 eV and 25%, with differences under 50% off and 85% right in sign). Trends between faces are barely tested. No measured case had a halogen, a precursor or a large ligand, or was on Mo or a compound.", "A random 75 early fragments were searched again, about three times as hard and from another seed. In rev-vdW-DF2 that found a state over 0.1 eV lower (3% of a mean formation energy) in 6 of them, by at most 0.8 eV. The larger ones among them had had about 50 to 65 starts on PET-MAD, where later ones have 112."], "first_starts_that_became_something_else_on_PET-MAD": {"2 O*": 26}, "outcome": "No minimum was found in which it stays whole. In rev-vdW-DF2 the lowest of its starts relaxed to 2 O*.", "run_times": ["a search for a fragment's poses with the learned potential PET-MAD (98 atoms): 235 s on 16 vCPUs (AMD EPYC).", "relaxations with a learned potential, and not DFT (98 atoms): 7 s on one shared H100.", "rev-vdW-DF2 relaxation of a slab, 5 runs (96 to 98 atoms): 72 to 1,271 s each on 16 vCPUs (AMD EPYC, Intel Xeon).", "rev-vdW-DF2 single point on a slab, with a search for lower electronic states, 2 runs (96 atoms): 51 to 1,028 s each on 16 vCPUs (Intel Xeon).", "r²SCAN+rVV10 single point on a slab, with a search for lower electronic states (96 atoms): 514 s on 16 vCPUs (Intel Xeon).", "optB88-vdW single point on a slab, with a search for lower electronic states (96 atoms): 78 s on 16 vCPUs (AMD EPYC).", "RPBE single point on a slab, with a search for lower electronic states (96 atoms): 153 s on 16 vCPUs (Intel Xeon)."]}